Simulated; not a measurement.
{"formula": "Mn2Si(P2O7)2", "space_group": "C2/c", "property": "refractive index and optical absorption", "method": {"name": "r²SCAN+U by independent particles, moved to HSE06's gap, without excitons, local fields, phonons or spin–orbit coupling", "program": "dft", "known_error": "We have no test on magnets, and in our tests on 54 other crystals with direct gaps over 1.2 eV, it missed the refractive index measured below the gap by 3% on average."}, "notes": ["In a magnet one shift for all transitions is crude, and those within an ion's own shell, which colour many such crystals, are missing.", "The onsets share the error of HSE06's gap. We have no test on such salts of divalent manganese, and in our tests on ten ionic halides without moments, to which it gave 4 to 6 eV, HSE06 was 1.1 to 2.6 eV narrower than the measured band gap.", "The remaining notes are on the crystal's structure and ground state.", "In our tests on oxides of divalent Mn or Ni, the gap in r²SCAN with a U was mostly too narrow, by up to 1.8 eV.", "r²SCAN+U can choose the wrong magnetic order, or give one to a crystal that really has none."], "structure": {"cell": {"a": 17.14, "b": 5.072, "c": 12.411, "beta": 103.35}, "sites": [["Mn", "8f", 0.2461, 0.1544, 0.1313], ["Si", "4e", 0, 0.8511, 0.25], ["P", "8f", 0.1218, 0.3583, 0.6324], ["P", "8f", 0.1338, 0.169, 0.4147], ["O", "8f", 0.0433, 0.3363, 0.6765], ["O", "8f", 0.0636, 0.037, 0.3296], ["O", "8f", 0.0914, 0.2156, 0.5153], ["O", "8f", 0.1393, 0.3591, 0.1177], ["O", "8f", 0.153, 0.426, 0.3697], ["O", "8f", 0.1891, 0.1942, 0.7014], ["O", "8f", 0.2015, 0.0238, 0.9529]], "relaxed_in": "r²SCAN+U (U = 1.7 eV on Mn)", "starting_structure": "a measured one from the Crystallography Open Database"}, "values": {"refractive_index_at_long_wavelengths": 1.6, "electronic_permittivity": 2.56, "refractive_index_at_589_nm": 1.61, "refractive_index_at_589_nm_by_polarisation": {"at 18° from c": 1.6, "at 32° from a": 1.61, "along b": 1.63}, "birefringence_at_long_wavelengths": 0.028, "birefringence_at_589_nm": 0.029, "abbe_number": 75, "onset_of_direct_absorption_at_1_per_μm_eV": 6.59, "onset_above_band_gap_eV": 1.13, "onset_of_direct_absorption_at_10_per_μm_eV": 8.25, "direct_absorption_at_589_nm_per_μm": 0, "efficiency_of_an_ideal_solar_cell_0.5_μm_thick_by_direct_absorption_percent": 0.0}, "ground_state": {"method": "r²SCAN+U", "program": "dft", "energy_above_hull_meV_per_atom": 0, "magnetic_order": "antiferromagnetic"}, "notes_on_the_results": {"notes": ["Every transition is moved up by 1.07 eV, which makes the least direct gap 5.58 eV, as in HSE06. The band gap in HSE06 is 5.46 eV, and without phonons nothing is absorbed between the two.", "The transition across r²SCAN+U's least direct gap, at Γ, is forbidden or nearly so: its Kane energy 2|p|²/m is under 0.01 eV. The first transition at that point whose mean Kane energy is 1 eV or more lies 3.03 eV higher.", "Direct absorption that is under 1 per μm, but can still matter in a thick piece, begins at the least direct gap of 5.58 eV.", "Some polarisation reaches 1 per μm at 6.32 eV, and each has done so by 6.62 eV. But they don't all reach it at once until 6.94 eV.", "Up to 13 eV, the mean ε₂, smoothed, has a peak of 3.0 at 12.0 eV."]}, "run_times": {"this_property": ["HSE06 single point with band energies (42 atoms, 15 k-points, bands at 2 k-points, spin-polarised): 85 s on 16 vCPUs (AMD EPYC).", "r²SCAN+U single point with independent-particle optics, 2 runs (42 atoms, 96 k-points, spin-polarised): 1.9 min (1 k-point for the optics, 95 empty bands) and 38 min (137 empty bands) on 16 vCPUs (AMD EPYC).", "Together these used 11 vCPU-hours."]}}